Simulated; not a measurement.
{"formula": "KMg(NH)(NH2)", "space_group": "Pnma", "property": "spin–orbit splittings at the band edges", "method": {"name": "r²SCAN with spin–orbit coupling", "program": "dft", "known_error": "In our tests on 11 semiconductors with no atom heavier than tellurium, r²SCAN's split-off energies were typically 5% under the measured ones (in Carrier and Wei, arXiv:cond-mat/0403409), while its gaps are usually too narrow, and its spin splittings have had only one test against measurement (Sakano et al., arXiv:1205.3005)."}, "notes": ["The bands, and so the gap, were made self-consistent with spin–orbit coupling, with no atom moved.", "The crystal has an inversion, which with time reversal keeps every level twofold, so no band's spins are split.", "The remaining notes are on the crystal's structure and ground state.", "The gap in r²SCAN is typically 20 to 30% too narrow, by our tests."], "structure": {"cell": {"a": 9.433, "b": 3.649, "c": 9.788}, "sites": [["K", "4c", 0.2372, 0.25, 0.1713], ["Mg", "4c", 0.4617, 0.25, 0.896], ["N", "4c", 0.0068, 0.25, 0.8106], ["N", "4c", 0.1245, 0.25, 0.4586], ["H", "4c", 0.2328, 0.25, 0.4602], ["H", "8d", 0.0428, 0.0328, 0.8657]], "relaxed_in": "r²SCAN", "starting_structure": "a measured one, of the deuterated compound, from the Crystallography Open Database"}, "values": {"r²SCAN_gap_without_the_coupling_eV": 2.34, "r²SCAN_gap_with_the_coupling_eV": 2.34, "valence_top_at": "Γ", "conduction_bottom_at": "Γ", "valence_spin_splitting_meV": 0, "valence_spin_splitting_coefficient_α_eV_Å": 0, "conduction_spin_splitting_meV": 0, "conduction_spin_splitting_coefficient_α_eV_Å": 0}, "ground_state": {"method": "r²SCAN", "program": "dft", "energy_above_hull_meV_per_atom": 0, "magnetic_order": "none"}, "notes_on_the_results": {"notes": ["Without the coupling, neither edge is a threefold level that lies clear of the other bands, so no split-off energy is given."]}, "run_times": {"this_property": ["r²SCAN+SOC single point with band energies (28 atoms, 32 k-points, with a search for the band edges over many further k-points): 23 s on 16 vCPUs (AMD EPYC)."]}}